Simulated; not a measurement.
{"formula": "Ba(NH3)2(BH4)2", "space_group": "Pnc2", "property": "large polarons", "method": {"name": "r²SCAN+rVV10, by Fröhlich's model and Feynman's solution of it, from the band masses, the Born charges and the vibrations at Γ, with the response to a field in r²SCAN", "program": "dft", "known_error": "In our tests on six simple semiconductors and halides, the electrons' coupling lay within 20% of the value that follows from measurements in five (listed by Devreese, arXiv:cond-mat/0004497) and was half of it in CuCl (whose measured phonon we took from memory), and holes, edges of d or f bands and compounds of Pb, Bi or Po weren't tested."}, "notes": ["Masses are in electron masses, at the polar phonons' energy from each band edge, and α is the Fröhlich coupling. The model leaves out short-range forces, which can trap a carrier whatever its α.", "The remaining notes are on the crystal's structure and ground state.", "The gap in r²SCAN+rVV10 is typically 20 to 30% too narrow, by our tests."], "caution": "Some of these results are doubtful; see the notes after them.", "structure": {"cell": {"a": 6.652, "b": 6.598, "c": 8.256}, "sites": [["Ba", "2a", 0, 0, 0.0142], ["B", "4c", 0.2265, 0.2538, 0.2597], ["N", "4c", 0.3136, 0.6999, 0.0123], ["H", "4c", 0.1187, 0.1458, 0.6699], ["H", "4c", 0.1164, 0.1536, 0.3486], ["H", "4c", 0.2667, 0.5661, 0.964], ["H", "4c", 0.333, 0.1393, 0.1818], ["H", "4c", 0.3293, 0.1305, 0.8404], ["H", "4c", 0.3646, 0.6649, 0.125], ["H", "4c", 0.4387, 0.7596, 0.449]], "relaxed_in": "r²SCAN+rVV10", "starting_structure": "a measured one from the Crystallography Open Database"}, "values": {"electron_frohlich_coupling": null, "electron_polaron_binding_meV": null, "electron_polaron_mass_m_e": null, "hole_frohlich_coupling": null, "hole_polaron_binding_meV": null, "hole_polaron_mass_m_e": null, "mean_longitudinal_polar_phonon_meV": null}, "ground_state": {"method": "r²SCAN+rVV10", "program": "dft", "energy_above_hull_meV_per_atom": 2, "magnetic_order": "none"}, "notes_on_the_results": {"notes": ["A vibration at Γ is too near zero to tell whether the crystal would distort. It lies at 13i cm⁻¹, and its kinetic energy is 50% N and 39% H.", "ε∞ is 2.49. What follows is for the undistorted crystal, and leaves out any vibration that stays imaginary with the long wave's own field. By the others, 1/ε∞ − 1/ε₀, as a mean over directions, is 0.212. The longitudinal polar modes that screen most lie between 14 and 57 meV. One mean stands for them only roughly. Of all this, only ε∞ counts as a value.", "Electrons, at Γ: the conductivity mass is 0.62, and α uses ⟨√m⟩² = 0.63. Summed over the polar modes, α is 3.65, and with a mean phonon of 33 meV the length √(ħ/2mω) is 13.5 Å. The polaron is bound by 129 meV, and its mass is 1.4. None of these numbers for the electrons counts as a value, since the crystal may distort.", "Holes, at Γ: the conductivity mass is 2.4, and α uses ⟨√m⟩² = 3.5, over 2 bands. Summed over the polar modes, α is 8.78, and with a mean phonon of 34 meV the length √(ħ/2mω) is 5.7 Å. The polaron is bound by 374 meV, and its mass is 840. With the band's anisotropy, the coupling is taken to add to the polaron's mass as α = 12.59 would in a round band. The bands' mixing, which is left out, would make the polaron heavier. By direction and band, the masses run from about 0.72 to 47 or more, so one mass stands for them only roughly. The polaron's binding and mass are unsure, since so strongly coupled a carrier may well trap itself and hop, which a large polaron's model doesn't describe. None of these numbers for the holes counts as a value, since the crystal may distort.", "The remaining notes are on the crystal's structure and ground state.", "Its volume ends 9% smaller than in the measured structure from which it began. The calculation leaves out thermal and zero-point expansion."]}, "run_times": {"this_property": ["r²SCAN+rVV10 finite-difference Γ-point phonons with their ground state (38 atoms, 36 k-points): 3.3 min on 16 vCPUs (AMD EPYC).", "r²SCAN DFPT permittivity and Born charges with their ground state (38 atoms, 36 k-points, further k-points of its own for the field's response): 16 s on 16 vCPUs (AMD EPYC).", "r²SCAN+rVV10 single point with band energies (38 atoms, 36 k-points, bands at 56 k-points): 15 s on 16 vCPUs (AMD EPYC).", "Together these used 62 vCPU-minutes."]}}